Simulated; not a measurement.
{"formula": "C13H15N5O2S", "space_group": "P-1", "property": "relaxed structure and formation energy", "method": {"name": "r²SCAN+rVV10", "program": "dft", "known_error": "On molecular and organic crystals with hydrogen in our tests, none with a Hubbard U, it put 14 formation energies 0.1 eV per atom below their measured enthalpies, and made volumes 5% too small, on average. Its competing phases and elements may have used any of our builds. Put on one zero, their energies agreed within 0.13 meV per atom in nine of ten, but about one magnetic run in fifty ended in another state."}, "notes": ["The hull is built from a list of measured and predicted phases of these elements, in the same method. Most of those were relaxed by a learned potential and then loosely by DFT, which in a few left the potential's cell as it was.", "The formation energy leaves out zero-point energy, which matters with so much hydrogen, and in our tests those of compounds rich in N–H bonds lay 0.06 to 0.19 eV per atom below their measured enthalpies.", "The cohesive energy is relative to free atoms, and not to free molecules.", "An organic compound can lie far above the hull and still keep, since its bonds change only over high barriers.", "The groups are judged by their atoms' distances, and leave out bonds to metals.", "A label such as C1 counts that element's sites, in the structure's order.", "The formation energy is relative to graphite, H₂ molecules, O₂ molecules, N₂ molecules and orthorhombic S₈.", "Our list of phases has no other structure of this formula, so none was compared.", "In a crystal of molecules, the gap in r²SCAN+rVV10 was typically 35 to 45% narrower than by G₀W₀ in our tests."], "structure": {"cell": {"a": 6.741, "b": 8.66, "c": 12.152, "alpha": 90.67, "beta": 100.37, "gamma": 101.92}, "sites": [["C", "2i", 0.0059, 0.2364, 0.1467], ["C", "2i", 0.1523, 0.1808, 0.5738], ["C", "2i", 0.1615, 0.5787, 0.3657], ["C", "2i", 0.2171, 0.636, 0.8295], ["C", "2i", 0.2675, 0.0965, 0.1039], ["C", "2i", 0.3226, 0.5228, 0.315], ["C", "2i", 0.3287, 0.0971, 0.5861], ["C", "2i", 0.3648, 0.5739, 0.2115], ["C", "2i", 0.3733, 0.5803, 0.7806], ["C", "2i", 0.4142, 0.6322, 0.6769], ["C", "2i", 0.4385, 0.98, 0.2691], ["C", "2i", 0.435, 0.418, 0.3694], ["C", "2i", 0.4867, 0.4772, 0.8363], ["H", "2i", 0.0268, 0.1161, 0.6116], ["H", "2i", 0.0734, 0.3634, 0.0033], ["H", "2i", 0.0589, 0.6286, 0.3029], ["H", "2i", 0.0682, 0.4824, 0.4032], ["H", "2i", 0.0931, 0.19, 0.4847], ["H", "2i", 0.1611, 0.0988, 0.248], ["H", "2i", 0.2032, 0.2997, 0.6132], ["H", "2i", 0.2311, 0.6708, 0.4319], ["H", "2i", 0.2767, 0.6525, 0.166], ["H", "2i", 0.2851, 0.9797, 0.5442], ["H", "2i", 0.3276, 0.7134, 0.634], ["H", "2i", 0.4026, 0.3752, 0.4492], ["H", "2i", 0.4602, 0.1631, 0.5538], ["H", "2i", 0.4592, 0.4372, 0.9173], ["H", "2i", 0.5038, 0.9797, 0.1103], ["O", "2i", 0.3299, 0.0037, 0.3354], ["O", "2i", 0.3934, 0.0782, 0.705], ["N", "2i", 0.0165, 0.6672, 0.9381], ["N", "2i", 0.1196, 0.7491, 0.7835], ["N", "2i", 0.1442, 0.1399, 0.1687], ["N", "2i", 0.1571, 0.5809, 0.9226], ["N", "2i", 0.4033, 0.0097, 0.1567], ["S", "2i", 0.2674, 0.1404, 0.9707]], "relaxed_in": "r²SCAN+rVV10", "before_relaxation": {"source": "a measured one from the Crystallography Open Database", "space_group": "P-1", "cell": {"a": 6.843, "b": 8.779, "c": 12.256, "alpha": 90.78, "beta": 99.42, "gamma": 101.28}, "sites": [["C", "2i", 0.005, 0.2365, 0.1458], ["C", "2i", 0.16, 0.1792, 0.5846], ["C", "2i", 0.1661, 0.5754, 0.3668], ["C", "2i", 0.2173, 0.6378, 0.8321], ["C", "2i", 0.266, 0.0977, 0.1038], ["C", "2i", 0.3258, 0.52, 0.3142], ["C", "2i", 0.3368, 0.0986, 0.5926], ["C", "2i", 0.3672, 0.5703, 0.2117], ["C", "2i", 0.3742, 0.5828, 0.7828], ["C", "2i", 0.4142, 0.6336, 0.6799], ["C", "2i", 0.4347, 0.9825, 0.2671], ["C", "2i", 0.437, 0.4164, 0.3675], ["C", "2i", 0.4855, 0.4801, 0.837], ["H", "2i", 0.0536, 0.117, 0.6192], ["H", "2i", 0.06, 0.355, 0.0115], ["H", "2i", 0.0801, 0.6231, 0.3112], ["H", "2i", 0.0831, 0.4868, 0.3964], ["H", "2i", 0.1074, 0.1911, 0.5066], ["H", "2i", 0.157, 0.11, 0.2324], ["H", "2i", 0.2042, 0.2819, 0.6229], ["H", "2i", 0.2312, 0.6521, 0.4272], ["H", "2i", 0.2931, 0.6405, 0.1742], ["H", "2i", 0.2964, 0.9972, 0.5505], ["H", "2i", 0.3391, 0.7029, 0.642], ["H", "2i", 0.4102, 0.3796, 0.4372], ["H", "2i", 0.449, 0.1633, 0.5622], ["H", "2i", 0.4604, 0.4446, 0.9073], ["H", "2i", 0.484, 0.988, 0.1159], ["O", "2i", 0.3283, 0.0062, 0.3334], ["O", "2i", 0.3996, 0.0761, 0.7098], ["N", "2i", 0.0136, 0.6683, 0.9378], ["N", "2i", 0.1212, 0.7502, 0.7857], ["N", "2i", 0.1431, 0.1403, 0.1681], ["N", "2i", 0.1558, 0.5828, 0.9237], ["N", "2i", 0.401, 0.0118, 0.1556], ["S", "2i", 0.2671, 0.1393, 0.9718]]}}, "values": {"formation_energy_eV_per_atom": -0.171, "energy_above_hull_meV_per_atom": 183, "cohesive_energy_eV_per_atom": 4.84, "band_gap_eV": 3.14, "gap_is_direct": true, "least_direct_gap_eV": 3.14, "density_g_per_cm3": 1.49, "volume_Å3_per_atom": 9.47, "magnetic_order": "none", "covalent_groups_of_non_metals_per_formula_unit": {"C13H15N5O2S": 1}, "dimensions_of_bonding": 0, "is_polar": false, "nearest_neighbours_Å": {"H–N": 1.02, "C–H": 1.08, "C–O": 1.22, "C–N": 1.32, "C–C": 1.39, "C–S": 1.67}, "neighbours": {"C1": "3 N (1 at 1.32, 1 at 1.34 and 1 at 1.37 Å)", "C2 and C3": "3 H at 1.09 to 1.10 Å and 1 C at 1.50 Å", "C4": "2 N at 1.33 and 1.36 Å and 1 C at 1.46 Å", "C5": "2 N at 1.34 and 1.38 Å (114° apart) and 1 S at 1.67 Å", "C6 and C9": "3 C at 1.40 to 1.50 Å", "C7": "2 H at 1.09 Å (108° apart), 1 O at 1.45 Å and 1 C at 1.50 Å (O–C–C 107°)", "C8, C10, C12 and C13": "1 H at 1.08 to 1.09 Å and 2 C at 1.39 to 1.40 Å (C–C–C 120 to 121°)", "C11": "2 O at 1.22 and 1.32 Å and 1 N at 1.38 Å", "H1, H3, H4, H5, H7, H8, H9, H10, H11, H12, H13 and H14": "1 C at 1.08 to 1.10 Å", "H2": "1 N at 1.02 Å, facing 1 N at 2.15 Å (N–H···N 132°)", "H6": "1 N at 1.03 Å, facing 1 O at 1.75 Å (N–H···O 138°)", "H15": "1 N at 1.03 Å, facing 1 S at 2.37 Å (N–H···S 167°)", "O1": "1 C at 1.22 Å", "O2": "2 C at 1.32 and 1.45 Å (115° apart)", "N1": "1 H at 1.02 Å, 1 C at 1.34 Å and 1 N at 1.36 Å (C–N–N 109°)", "N2": "2 C at 1.32 and 1.36 Å (103° apart)", "N3 and N5": "1 H at 1.03 Å and 2 C at 1.34 to 1.38 Å (C–N–C 127 to 130°)", "N4": "1 C at 1.33 Å and 1 N at 1.36 Å (C–N–N 103°)", "S": "1 C at 1.67 Å"}, "lowest_mixture_of_other_formulas": [{"formula": "C", "share_of_atoms": 0.319}, {"formula": "(NH4)2S", "space_group": "Fm-3m", "share_of_atoms": 0.306, "formation_energy_eV_per_atom": -0.377, "structure_is_from": "OQMD"}, {"formula": "NH4CH2O2N", "space_group": "Ibam", "share_of_atoms": 0.306, "formation_energy_eV_per_atom": -0.731, "structure_is_from": "the Materials Project"}, {"formula": "C3H6N6", "space_group": "P2_1/c", "share_of_atoms": 0.069, "formation_energy_eV_per_atom": -0.23}], "energy_above_that_mixture_meV_per_atom": 183}, "measured": ["Measured at 100 K: a = 6.843 Å, b = 8.779 Å, c = 12.256 Å, α = 90.78°, β = 99.42° and γ = 101.28° (Dolzhenko et al., Acta Crystallographica E, 2010; COD 2225309). The relaxed volume is 4.2% smaller. In the measured cell, the relaxed fractional coordinates put every atom but H within 0.14 Å of its measured place, and every H within 0.27 Å. A measured place of H is often rough, above all where it was found with X-rays, which hardly see H and put it too near the atom that it is bonded to."], "notes_on_the_results": {"notes": ["DFT reaches this structure both by itself and after a learned potential has taken the relaxation's first steps. No distortion of lower symmetry was looked for, except any that an order of spins or orbitals brings, so the crystal may be unstable against one.", "The strongest bonds, judged by their lengths, form separate C₁₃H₁₅O₂N₅S groups, and the shortest contact between those is H–N at 2.15 Å. Between atoms other than H it is N–N at 2.93 Å.", "No moments survive from a start with parallel spins.", "The band gap is direct, at the zone-boundary point k = (0.5, 0, −0.5). The valence bands are as high at a point near k = (−0.37, 0.18, 0.59), to within 0.01 eV. Here k is in the reciprocal axes of the conventional cell."]}, "run_times": {"relaxation_and_ground_state": ["The learned potential PET-MAD, first guess at the structure, which DFT may not use (72 atoms): 63 s on 4 vCPUs (AMD EPYC).", "r²SCAN+rVV10 single point, 2 runs (72 atoms, 18 k-points, spin-polarised): 14 s each on 16 vCPUs (AMD EPYC).", "r²SCAN+rVV10 relaxation, 5 runs (72 atoms): from 11 s (18 k-points, 2 steps) to 30 s (18 k-points, 15 steps) on 16 vCPUs (AMD EPYC), summing to 97 s.", "r²SCAN+rVV10 single point with band energies, 3 runs (72 atoms, 18 k-points): from 16 s (bands at 40 k-points) to 65 s (bands at 96 k-points) on 16 vCPUs, summing to 1.9 min.", "Together these used 68 vCPU-minutes."]}}